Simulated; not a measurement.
{"material": "A free film of antipolar orthorhombic (Pbca) HfO2 with (100) faces, 6 layers of cations thick, at its crystal's own lattice, with 1 × (O replaced by NH) on each face of the cell", "series": ["A free film of antipolar orthorhombic (Pbca) HfO2 with (100) faces, 6 layers of cations thick, at its crystal's own lattice, with both faces ended alike. What changes is the ending.", "A free film of HfO2 with faces that come from the fluorite cube's {100}, 6 layers of cations thick, at its crystal's own lattice, with 1 × (O replaced by NH) on each face of the cell. What changes is the phase and its face.", "A free film of a compound in the phase antipolar orthorhombic (Pbca) with (100) faces, 6 layers of cations thick, at its crystal's own lattice, with 1 × (O replaced by NH) on each face of the cell. What changes is the compound.", "A free film of antipolar orthorhombic (Pbca) HfO2 with (100) faces, 6 layers of cations thick, at its crystal's own lattice, with n × (O replaced by NH) on each face of the cell. What changes is the number n."], "method": "Plane-wave PAW DFT in VASP 6.6.1, with static nuclei and a 600 eV cutoff, on a neutral periodic film of Hf12O22N2H2 with 14 Å of vacuum and a dipole correction. It was cut from the crystal's r²SCAN+rVV10 structure (indexed on a cell of 9.976, 5.215 and 5.042 Å at 90.0°, 90.0° and 90.0°), with a face of 5.042 × 5.215 Å at 90.0°. Energies are on a 2×2 k-mesh that is shifted off Γ. Levels are on a 2×2 one with Γ, which can miss a band's edge, and so are HSE06's energies, as differences from r²SCAN+rVV10's. One-shot HSE06 is HSE06's energy and levels on r²SCAN+rVV10's orbitals, without self-consistency. There is no vibrational energy, substrate or electrode. The learned potential PET-MAD, with an electrostatic term of ours, relaxed 658 arrangements of a face on 2 cuts of the crystal, with the inside held, and then 52 whole films. It also relaxed 1 start made from the forms that like films take at another thickness or strain, in a smaller cell or in a like compound. With steps from PET-MAD, r²SCAN+rVV10 relaxed 2 structures, and this is the lowest that keeps the phase. The others ended +0.10 eV from it. No larger cell was searched, and no other phase unless this film or a like one fell into it. Every atom was free, with no symmetry. The other functionals' values are single points on that structure and on its crystal's. By our own marks, a film keeps its phase if at most a twentieth of its middle layers' bonds break, as few are new, and as vectors they lie within 0.35 Å of the crystal's on average. A bond that moves by over 1.2 Å counts as broken.", "known_errors": ["We have no measured energy for this sort of ending.", "The crystals' ionisation energies in HSE06, one-shot or self-consistent, against 9 from photoemission on oxides and GaN: 7% off on average (our mark is 10%), and 3 are too large in size; the changes between them are 71% off (mark 50%), and 24 of 27 go the right way. This missed our marks.", "A search with twice the effort, from another seed, found a lower form, by over 0.02 J/m², in 3 of 34 films with an ending or moved ions that keep their phase. The largest gain was 0.09 J/m², or 8% of their mean surface energy.", "The records give the forms so found, but a film with no such start may have missed as much.", "With hydrogen on the faces, the levels depend on which of several nearly tied arrangements is lowest. In 33 of our first 94 watered films with several forms, those within 0.1 eV of each other differed by over 0.5 eV in the vacuum's step, and by up to 1.9 eV, or 30% of an ionisation energy.", "In PBEsol, Quantum ESPRESSO's energies for each area differ from VASP's by 1.1% on average, in 82 of our bare films.", "On average over the 348 of our bare HfO2 films that had both, one-shot HSE06 differs from self-consistent HSE06 by 0.3% in the energy for each area, +0.05 eV (+0.6%) in the ionisation energy and +0.13 eV (+2.5%) in the gap.", "Another code, our DFT code, with its own PAW files, puts the polar, antipolar and tetragonal crystals' r²SCAN+rVV10 energies over the monoclinic's within 2.1 meV per cation of VASP's, and within 3.5%."], "doubts": ["Some of these results are doubtful; see the notes after them."], "thickness_at_the_crystal's_density_nm": 1.5, "r²SCAN+rVV10_phase": "Of the 40 bonds that its middle has as cut, it has broken 0, and it has made 0 new. As vectors they lie 0.10 Å from the crystal's. The coordination there is 6.9. So it keeps its phase.", "energies": {"about": "The film's energy over that of its crystal and the gases, for the area of its two faces, so it's their mean. The cell takes up 2 NH3 and gives off 2 H2O, as free molecules at 0 K.", "surface_energy_J_per_m2": {"r²SCAN+rVV10": 3.073, "r²SCAN": 2.798, "PBEsol": 2.662, "LDA": 2.969, "one-shot HSE06": 2.587, "HSE06": 2.579, "spread_as_percent_of_the_main_value": 16}, "the_compound's_usual_phase": "monoclinic (P2₁/c)", "the_film's_energy_over_that_phase's_crystal_and_the_gases_meV_per_cation": {"r²SCAN+rVV10": 864.5, "r²SCAN": 809.4, "PBEsol": 770.3, "LDA": 840.9, "one-shot HSE06": 764.6, "HSE06": 763.2}, "its_own_crystal's_part_of_that_meV_per_cation": {"r²SCAN+rVV10": 24.0, "r²SCAN": 44.1, "PBEsol": 42.3, "LDA": 28.9, "one-shot HSE06": 56.9, "HSE06": 57.8}, "coverage": "3.80 × (O replaced by NH) per nm²", "energy_of_the_change_from_the_bare_film_eV": {"for": "each (O replaced by NH)", "r²SCAN+rVV10": 1.153, "r²SCAN": 1.125, "PBEsol": 1.17, "LDA": 1.314, "one-shot HSE06": 1.033, "HSE06": 1.031, "methods_agree_on_the_sign": "yes"}}, "r²SCAN+rVV10_stress": {"about": "The film's stress beyond its crystal's, as the mean of its two faces. It's positive where a face would shrink, and x is along the cell's first axis.", "surface_stress_N_per_m": {"xx": 2.93, "yy": 3.39, "xy": 0.01}}, "levels_eV": {"the_top's_vacuum_over_the_bottom's": {"r²SCAN+rVV10": 0.01, "r²SCAN": 0.01, "PBEsol": 0.01, "LDA": 0.0, "HSE06": 0.0}, "about_the_edges": "Against the vacuum beside each face. The film's own edges are its last filled and first empty levels, wherever in the film they lie. The crystal's edges are those of the bulk, placed by the mean potential at the middle layers' cations, so they leave out surface states and confinement.", "the_film's_own_edges": {"r²SCAN+rVV10": {"top": {"ionisation_energy": 5.8, "electron_affinity": 2.5}, "bottom": {"ionisation_energy": 5.79, "electron_affinity": 2.5}, "gap": 3.3}, "one-shot HSE06": {"top": {"ionisation_energy": 6.35, "electron_affinity": 2.04}, "bottom": {"ionisation_energy": 6.35, "electron_affinity": 2.04}, "gap": 4.31}, "HSE06": {"top": {"ionisation_energy": 6.32, "electron_affinity": 2.1}, "bottom": {"ionisation_energy": 6.32, "electron_affinity": 2.09}, "gap": 4.22}}, "the_crystal's_edges": {"r²SCAN+rVV10": {"top": {"ionisation_energy": 7.13, "electron_affinity": 2.2}, "bottom": {"ionisation_energy": 7.12, "electron_affinity": 2.2}, "gap": 4.92}, "one-shot HSE06": {"top": {"ionisation_energy": 7.89, "electron_affinity": 1.71}, "bottom": {"ionisation_energy": 7.88, "electron_affinity": 1.7}, "gap": 6.18}, "HSE06": {"top": {"ionisation_energy": 7.87, "electron_affinity": 1.78}, "bottom": {"ionisation_energy": 7.86, "electron_affinity": 1.77}, "gap": 6.09}}, "change_in_the_crystal's_ionisation_energy_from_the_bare_film_as_the_faces'_mean": {"r²SCAN+rVV10": -0.86, "one-shot HSE06": -0.85, "HSE06": -0.87, "methods_agree_on_the_sign": "yes"}}, "r²SCAN+rVV10_structure": {"about": "Coordinations are Hoppe's effective ones, with their weighted bond lengths. An anion's charge is Bader's, with its hydrogens'. A face's anions are those down to 1.2 Å under its outer layer of cations.", "space_group_within_0.05_A": "P2_1", "its_cut_leaves_two_like_faces": true, "the_crystal": {"coordination": 6.9, "bond_A": 2.132, "bader_charge_e": 2.66, "anions": ["8 O on 3 cations at 2.10 Å, -1.32 e", "8 O on 4 cations at 2.17 Å, -1.34 e"]}, "layers_of_cations_from_the_top": {"coordination": [5.1, 6.1, 6.9, 6.9, 6.1, 5.1], "bond_A": [2.092, 2.107, 2.131, 2.131, 2.107, 2.093], "bader_charge_e": [2.56, 2.65, 2.66, 2.66, 2.65, 2.56]}, "spacings_between_them_A": [2.53, 2.679, 2.307, 2.679, 2.531], "their_changes_from_the_crystal's_percent": [10.0, -0.3, 0.3, -0.3, 10.1], "each_face's_anions_and_any_foreign_ones_inside": {"top": ["1 NH on 2 cations at 2.13 Å, -1.17 e", "1 O on 2 cations at 2.03 Å, -1.29 e", "1 O on 3 cations at 2.09 Å, -1.32 e", "1 O on 4 cations at 2.18 Å, -1.35 e"], "bottom": ["1 NH on 2 cations at 2.13 Å, -1.17 e", "1 O on 2 cations at 2.03 Å, -1.29 e", "1 O on 3 cations at 2.09 Å, -1.32 e", "1 O on 4 cations at 2.18 Å, -1.35 e"]}, "cell_A": [[5.042, 0.0, 0.0], [0.0, 5.215, 0.0], [0.0, 0.0, 31.1]], "fractional_positions": {"H": "0.5296 0.8313 0.7741; 0.9707 0.3317 0.2259", "N": "0.5215 0.8223 0.7414; 0.9790 0.3226 0.2586", "O": "0.0265 0.3046 0.7324; 0.5230 0.3370 0.6751; 0.0031 0.7653 0.6735; 0.5168 0.8386 0.6594; 0.9899 0.2564 0.6476; 0.3685 0.6132 0.5945; 0.8851 0.8578 0.5909; 0.3882 0.1319 0.5694; 0.8696 0.3744 0.5668; 0.5006 0.7421 0.5081; 0.0050 0.7643 0.5064; 0.4955 0.2642 0.4936; 0.9998 0.2421 0.4920; 0.6309 0.8744 0.4332; 0.1124 0.6318 0.4307; 0.6154 0.3578 0.4092; 0.1321 0.1131 0.4055; 0.5108 0.7562 0.3525; 0.9836 0.3387 0.3407; 0.4973 0.2653 0.3266; 0.9775 0.8371 0.3249; 0.4739 0.8049 0.2676", "Hf": "0.2765 0.5652 0.7077; 0.7704 0.0632 0.7015; 0.7386 0.5468 0.6249; 0.2239 0.9804 0.6217; 0.2422 0.4710 0.5379; 0.7481 0.0402 0.5363; 0.7524 0.5402 0.4637; 0.2583 0.9710 0.4621; 0.2766 0.4804 0.3784; 0.7619 0.0468 0.3752; 0.7300 0.5634 0.2985; 0.2237 0.0656 0.2923"}}, "notes_on_the_results": {"doubts": ["The bare film that its change counts from is only metastable, 0.37 J/m² over one that has left the phase, in r²SCAN+rVV10."]}, "run_times": ["a crystal's r²SCAN+rVV10 relaxation in VASP, with steps from PET-MAD, 2 runs (12 to 24 atoms): 473 to 482 s each on 16 vCPUs (AMD EPYC).", "a search of the faces with the learned potential PET-MAD, 7 runs (36 to 38 atoms): 105 to 278 s each on 16 vCPUs (AMD EPYC, Intel Xeon).", "a film's r²SCAN+rVV10 relaxation in VASP, with steps from PET-MAD, 9 runs (36 to 38 atoms): 342 to 1,116 s each on 16 vCPUs (AMD EPYC).", "relaxations with the learned potential PET-MAD, 10 runs (36 to 38 atoms): 25 to 121 s each on 8 vCPUs (AMD EPYC, Intel Xeon).", "a film's single points in VASP, in r²SCAN+rVV10, r²SCAN, PBEsol and the LDA, with Bader's charges by critic2, 2 runs (36 to 38 atoms): 494 to 566 s each on 16 vCPUs (AMD EPYC).", "a film's one-shot HSE06 single point in VASP, after one in r²SCAN+rVV10, 2 runs (36 to 38 atoms): 306 to 475 s each on 16 vCPUs (AMD EPYC).", "a film's HSE06 single point in VASP, after one in r²SCAN+rVV10, 2 runs (36 to 38 atoms): 1,150 to 1,668 s each on 32 vCPUs (Intel Xeon).", "a crystal's single points in VASP, in r²SCAN+rVV10, r²SCAN, PBEsol and the LDA, with Bader's charges by critic2 (24 atoms): 301 s on 8 vCPUs (AMD EPYC).", "a crystal's one-shot HSE06 single point in VASP, after one in r²SCAN+rVV10, 2 runs (24 atoms): 127 to 238 s each on 16 vCPUs (AMD EPYC, Intel Xeon).", "a crystal's HSE06 single point in VASP, after one in r²SCAN+rVV10, 3 runs (12 to 24 atoms): 583 to 3,796 s each on 32 vCPUs (AMD EPYC).", "a crystal's single points in VASP, in r²SCAN+rVV10, r²SCAN, PBEsol and the LDA, with Bader's charges by critic2, 2 runs (12 to 24 atoms): 176 to 325 s each on 16 vCPUs (AMD EPYC).", "a crystal's one-shot HSE06 single point in VASP, after one in r²SCAN+rVV10 (12 atoms): 135 s on 8 vCPUs (AMD EPYC).", "a molecule's r²SCAN+rVV10 relaxation in VASP, and its single points in the other functionals, 2 runs (3 to 4 atoms): 344 to 457 s each on 16 vCPUs (AMD EPYC, Intel Xeon)."]}